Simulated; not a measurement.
{"formula": "Sr2AgZn3Ge4", "space_group": "P-4m2", "property": "electric field gradients and quadrupole couplings", "method": {"name": "r²SCAN", "program": "dft", "known_error": "In our tests on 74 crystals, 83 quadrupole couplings of various elements lay typically 10% from the measured ones, and within 25% four times in five, though small ones can be far off."}, "notes": ["The gradients are for atoms at rest. Vzz is the tensor's principal value of largest size. A coupling is the size of eQVzz/h, for the isotope's tabulated quadrupole moment Q (Stone, IAEA, INDC(NDS)-0833, 2021). A site's number counts its element's sites in the structure's order."], "caution": "Some of these results are doubtful; see the notes after them.", "structure": {"cell": {"a": 4.38, "c": 10.727}, "sites": [["Sr", "2g", 0, 0.5, 0.2505], ["Ag", "1a", 0, 0, 0], ["Zn", "1b", 0.5, 0.5, 0], ["Zn", "2g", 0, 0.5, 0.6322], ["Ge", "1c", 0.5, 0.5, 0.5], ["Ge", "1d", 0, 0, 0.5], ["Ge", "2g", 0, 0.5, 0.8632]], "relaxed_in": "r²SCAN", "starting_structure": "a calculated one from the Alexandria database"}, "values": {"sites": {"Sr": {"Vzz_1e21_V_per_m2": 1.62, "asymmetry": 0.67, "isotope": "87Sr", "quadrupole_coupling_size_MHz": 11.9, "highest_NQR_line_MHz": 1.91}, "Ag": {"Vzz_1e21_V_per_m2": -2.42, "asymmetry": 0.0}, "Zn1": {"Vzz_1e21_V_per_m2": -1.65, "asymmetry": 0.0, "Vzz_axis": "along c", "isotope": "67Zn", "quadrupole_coupling_size_MHz": 4.86, "highest_NQR_line_MHz": 1.46}, "Zn2": {"Vzz_1e21_V_per_m2": -2.94, "asymmetry": 0.1, "Vzz_axis": "along c (towards a neighbouring Ge)", "isotope": "67Zn", "quadrupole_coupling_size_MHz": 8.67, "highest_NQR_line_MHz": 2.6}, "Ge1": {"Vzz_1e21_V_per_m2": -13.1, "asymmetry": 0.0, "isotope": "73Ge", "quadrupole_coupling_size_MHz": 62.3, "highest_NQR_line_MHz": 10.4}, "Ge2": {"Vzz_1e21_V_per_m2": -13.7, "asymmetry": 0.0, "isotope": "73Ge", "quadrupole_coupling_size_MHz": 65.1, "highest_NQR_line_MHz": 10.8}, "Ge3": {"Vzz_1e21_V_per_m2": -0.79, "asymmetry": 0.72, "isotope": "73Ge", "quadrupole_coupling_size_MHz": 3.74, "highest_NQR_line_MHz": 0.597}}}, "ground_state": {"method": "r²SCAN", "program": "dft", "energy_above_hull_meV_per_atom": 26, "magnetic_order": "none"}, "notes_on_the_results": {"notes": ["At Sr, Ag, Ge1, Ge2 and Ge3, a coarser mesh of k-points may change the gradient by up to a quarter, or by 0.04 × 10²¹ V/m² where it is small."]}, "run_times": {"this_property": ["r²SCAN single point with electric field gradients, 2 runs (10 atoms): 16 s (968 k-points) and 27 s (1,960 k-points) on 16 vCPUs (AMD EPYC)."]}}